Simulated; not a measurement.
{"series": "infrared bands: dissociative adsorption, as the face changes (reaction: SiH₂Cl₂(g) → SiH₂Cl* + Cl*; crystal: Si; cover of the other sites: H; site's atoms: Si and Ge)", "what_changes": "the face", "about": "These values are gathered from the members' own records, and the series may have further members that aren't given here. A pair of members is compared in the methods that have both. The methods disagree on it if two put it in opposite orders, each by more than any stated margin, and it's otherwise too close to tell if one is within that margin. Signs are counted likewise. A percentage is null where the mean size is within the margin. Agreement between methods doesn't show that they're right.", "quantities": [{"quantity": "the harmonic wavenumber of the mean M–H stretch of MH₂, after the step, in cm⁻¹", "methods_and_checks": ["Plane-wave PAW DFT on slabs in VASP 6.6.1, with each method's force constants at its own minimum, for the atoms around the named group alone. In the quantity's name, M stands for an added group's central atom, A for one of the face's own atoms other than C, N, O or a chalcogen, and Hal for a halogen. A mean is over r²SCAN+rVV10's modes of that motion, by our code's assignment, whatever their phase or intensity, so neither it nor a highest mode need be where a member's band peaks. The other methods' modes are matched to those. Anharmonicity, which these values lack, lowers a stretch of H by about 4%, or more if it's hydrogen-bonded. Against 31 measured bands of groups on semiconductors, r²SCAN+rVV10's wavenumbers (with anharmonicity for stretches of H, and otherwise harmonic) are a median 0.6% off, or 12 cm⁻¹, with 12 too high. 30 are within 6%, and the worst is 7% off. Of 23 differences of 20 cm⁻¹ or more between like bands, 23 have the right sign, and their median error is 30%. That passed our marks, which were a median of 2.5%, nine in ten within 6%, four signs in five, and differences to 50%."], "members": [{"member": "(001)-2×1, at the two atoms of one dimer (bare Si and bare Ge)", "note": "Here it's the mean Si–H stretch of SiH₂ on Cl and Ge.", "r²SCAN+rVV10": 2204.0, "rev-vdW-DF2": 2131.0, "PBEsol": 2138.0}, {"member": "(110), at two bonded surface atoms (bare Si and bare Ge)", "note": "Here it's the mean Si–H stretch of SiH₂ on Cl and Ge.", "r²SCAN+rVV10": 2229.0, "rev-vdW-DF2": 2155.0, "PBEsol": 2151.0}], "agreement": {"margin": 10.0, "all methods": {"on_each_member's_sign": {"agree": 2, "disagree": 0}, "on_each_pair's_order": {"agree": 1, "disagree": 0}}, "rev-vdW-DF2 against r²SCAN+rVV10": {"on_each_member's_sign": {"agree": 2, "disagree": 0}, "on_each_pair's_order": {"agree": 1, "disagree": 0}, "mean_difference": -73.5, "mean_absolute_difference_as_percent_of_the_mean_size": 3.3, "mean_absolute_difference_in_changes_between_members_as_percent_of_their_mean_size": 4.0}, "PBEsol against r²SCAN+rVV10": {"on_each_member's_sign": {"agree": 2, "disagree": 0}, "on_each_pair's_order": {"agree": 1, "disagree": 0}, "mean_difference": -72.0, "mean_absolute_difference_as_percent_of_the_mean_size": 3.2, "mean_absolute_difference_in_changes_between_members_as_percent_of_their_mean_size": 48.0}}}, {"quantity": "the harmonic wavenumber of the mean scissor of MH₂, after the step, in cm⁻¹", "methods_and_checks": ["Plane-wave PAW DFT on slabs in VASP 6.6.1, with each method's force constants at its own minimum, for the atoms around the named group alone. In the quantity's name, M stands for an added group's central atom, A for one of the face's own atoms other than C, N, O or a chalcogen, and Hal for a halogen. A mean is over r²SCAN+rVV10's modes of that motion, by our code's assignment, whatever their phase or intensity, so neither it nor a highest mode need be where a member's band peaks. The other methods' modes are matched to those. Anharmonicity, which these values lack, lowers a stretch of H by about 4%, or more if it's hydrogen-bonded. Against 31 measured bands of groups on semiconductors, r²SCAN+rVV10's wavenumbers (with anharmonicity for stretches of H, and otherwise harmonic) are a median 0.6% off, or 12 cm⁻¹, with 12 too high. 30 are within 6%, and the worst is 7% off. Of 23 differences of 20 cm⁻¹ or more between like bands, 23 have the right sign, and their median error is 30%. That passed our marks, which were a median of 2.5%, nine in ten within 6%, four signs in five, and differences to 50%."], "members": [{"member": "(001)-2×1, at the two atoms of one dimer (bare Si and bare Ge)", "note": "Here it's the mean scissor of SiH₂ on Cl and Ge.", "r²SCAN+rVV10": 925.0, "rev-vdW-DF2": 893.0, "PBEsol": 872.0}, {"member": "(110), at two bonded surface atoms (bare Si and bare Ge)", "note": "Here it's the mean scissor of SiH₂ on Cl and Ge.", "r²SCAN+rVV10": 929.0, "rev-vdW-DF2": 893.0, "PBEsol": 869.0}], "agreement": {"margin": 10.0, "all methods": {"on_each_member's_sign": {"agree": 2, "disagree": 0}, "on_each_pair's_order": {"agree": 0, "disagree": 0, "too_close_to_tell": 1}}, "rev-vdW-DF2 against r²SCAN+rVV10": {"on_each_member's_sign": {"agree": 2, "disagree": 0}, "on_each_pair's_order": {"agree": 0, "disagree": 0, "too_close_to_tell": 1}, "mean_difference": -34.0, "mean_absolute_difference_as_percent_of_the_mean_size": 3.7, "mean_absolute_difference_in_changes_between_members_as_percent_of_their_mean_size": null}, "PBEsol against r²SCAN+rVV10": {"on_each_member's_sign": {"agree": 2, "disagree": 0}, "on_each_pair's_order": {"agree": 0, "disagree": 0, "too_close_to_tell": 1}, "mean_difference": -56.5, "mean_absolute_difference_as_percent_of_the_mean_size": 6.1, "mean_absolute_difference_in_changes_between_members_as_percent_of_their_mean_size": null}}}, {"quantity": "the harmonic wavenumber of the highest heavy-atom stretch of Hal on A, after the step, in cm⁻¹", "methods_and_checks": ["Plane-wave PAW DFT on slabs in VASP 6.6.1, with each method's force constants at its own minimum, for the atoms around the named group alone. In the quantity's name, M stands for an added group's central atom, A for one of the face's own atoms other than C, N, O or a chalcogen, and Hal for a halogen. A mean is over r²SCAN+rVV10's modes of that motion, by our code's assignment, whatever their phase or intensity, so neither it nor a highest mode need be where a member's band peaks. The other methods' modes are matched to those. Anharmonicity, which these values lack, lowers a stretch of H by about 4%, or more if it's hydrogen-bonded. Against 31 measured bands of groups on semiconductors, r²SCAN+rVV10's wavenumbers (with anharmonicity for stretches of H, and otherwise harmonic) are a median 0.6% off, or 12 cm⁻¹, with 12 too high. 30 are within 6%, and the worst is 7% off. Of 23 differences of 20 cm⁻¹ or more between like bands, 23 have the right sign, and their median error is 30%. That passed our marks, which were a median of 2.5%, nine in ten within 6%, four signs in five, and differences to 50%."], "members": [{"member": "(001)-2×1, at the two atoms of one dimer (bare Si and bare Ge)", "note": "Here it's the highest heavy-atom stretch of Cl on Si.", "r²SCAN+rVV10": 522.0, "rev-vdW-DF2": 500.0, "PBEsol": 515.0}, {"member": "(110), at two bonded surface atoms (bare Si and bare Ge)", "note": "Here it's the highest heavy-atom stretch of Cl on Si.", "r²SCAN+rVV10": 510.0, "rev-vdW-DF2": 487.0, "PBEsol": 502.0}], "agreement": {"margin": 10.0, "all methods": {"on_each_member's_sign": {"agree": 2, "disagree": 0}, "on_each_pair's_order": {"agree": 1, "disagree": 0}}, "rev-vdW-DF2 against r²SCAN+rVV10": {"on_each_member's_sign": {"agree": 2, "disagree": 0}, "on_each_pair's_order": {"agree": 1, "disagree": 0}, "mean_difference": -22.5, "mean_absolute_difference_as_percent_of_the_mean_size": 4.4, "mean_absolute_difference_in_changes_between_members_as_percent_of_their_mean_size": 8.3}, "PBEsol against r²SCAN+rVV10": {"on_each_member's_sign": {"agree": 2, "disagree": 0}, "on_each_pair's_order": {"agree": 1, "disagree": 0}, "mean_difference": -7.5, "mean_absolute_difference_as_percent_of_the_mean_size": 1.5, "mean_absolute_difference_in_changes_between_members_as_percent_of_their_mean_size": 8.3}}}, {"quantity": "the harmonic wavenumber of the highest heavy-atom stretch of Hal on M, after the step, in cm⁻¹", "methods_and_checks": ["Plane-wave PAW DFT on slabs in VASP 6.6.1, with each method's force constants at its own minimum, for the atoms around the named group alone. In the quantity's name, M stands for an added group's central atom, A for one of the face's own atoms other than C, N, O or a chalcogen, and Hal for a halogen. A mean is over r²SCAN+rVV10's modes of that motion, by our code's assignment, whatever their phase or intensity, so neither it nor a highest mode need be where a member's band peaks. The other methods' modes are matched to those. Anharmonicity, which these values lack, lowers a stretch of H by about 4%, or more if it's hydrogen-bonded. Against 31 measured bands of groups on semiconductors, r²SCAN+rVV10's wavenumbers (with anharmonicity for stretches of H, and otherwise harmonic) are a median 0.6% off, or 12 cm⁻¹, with 12 too high. 30 are within 6%, and the worst is 7% off. Of 23 differences of 20 cm⁻¹ or more between like bands, 23 have the right sign, and their median error is 30%. That passed our marks, which were a median of 2.5%, nine in ten within 6%, four signs in five, and differences to 50%."], "members": [{"member": "(001)-2×1, at the two atoms of one dimer (bare Si and bare Ge)", "note": "Here it's the highest heavy-atom stretch of Cl on Si.", "r²SCAN+rVV10": 548.0, "rev-vdW-DF2": 526.0, "PBEsol": 540.0}, {"member": "(110), at two bonded surface atoms (bare Si and bare Ge)", "note": "Here it's the highest heavy-atom stretch of Cl on Si.", "r²SCAN+rVV10": 540.0, "rev-vdW-DF2": 517.0, "PBEsol": 530.0}], "agreement": {"margin": 10.0, "all methods": {"on_each_member's_sign": {"agree": 2, "disagree": 0}, "on_each_pair's_order": {"agree": 0, "disagree": 0, "too_close_to_tell": 1}}, "rev-vdW-DF2 against r²SCAN+rVV10": {"on_each_member's_sign": {"agree": 2, "disagree": 0}, "on_each_pair's_order": {"agree": 0, "disagree": 0, "too_close_to_tell": 1}, "mean_difference": -22.5, "mean_absolute_difference_as_percent_of_the_mean_size": 4.1, "mean_absolute_difference_in_changes_between_members_as_percent_of_their_mean_size": null}, "PBEsol against r²SCAN+rVV10": {"on_each_member's_sign": {"agree": 2, "disagree": 0}, "on_each_pair's_order": {"agree": 0, "disagree": 0, "too_close_to_tell": 1}, "mean_difference": -9.0, "mean_absolute_difference_as_percent_of_the_mean_size": 1.7, "mean_absolute_difference_in_changes_between_members_as_percent_of_their_mean_size": null}}}]}